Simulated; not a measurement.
{"formula": "Eu(NH3)2Br2", "space_group": "C2/m", "property": "Mössbauer parameters", "of": {"nucleus": "151Eu"}, "method": {"name": "r²SCAN+rVV10", "program": "dft", "known_error": "In our tests its isomer shifts missed 26 measured ones by 1.3 mm/s on average, of a range of 14."}, "notes": ["The parameters are for atoms at rest. Velocities are for the γ ray of 21.54 keV. The coupling is eQVzz, for the ground level's tabulated quadrupole moment Q of +903 mb (Stone, IAEA, INDC(NDS)-0833, 2021).", "The isomer shift is against EuF₃, from the density at the nucleus by a straight line that is fitted to the measured shifts of 26 sites. It spreads the shifts of Eu(II) about half as widely again as they are measured. For Eu(III) it has held only in oxides and a fluoride. Beside Cl and Br, r²SCAN left that ion partly divalent, and its shift 4 mm/s too low. We haven't compared this nucleus's calculated couplings with measured ones.", "Spin–orbit coupling is left out, which can move the gradients at and beside Eu. In our tests it moved some heavy elements' by next to nothing, and Bi's in Bi₂Se₃ by over half.", "The gradients are those of the magnetic state, whose order, uneven filling of the orbitals or slight distortion can give a site a gradient or an asymmetry that the structure's symmetry forbids.", "The remaining notes are on the crystal's structure and ground state.", "r²SCAN can make the volume of a compound of divalent Eu 5% too small.", "r²SCAN puts europium's filled 4f states too high, so the real gap may be much wider than r²SCAN's.", "r²SCAN+rVV10 can choose the wrong magnetic order, or give one to a crystal that really has none."], "caution": "The crystal's structure or ground state is in some doubt; see the notes after the results.", "values": {"sites": {"Eu": {"isomer_shift_mm_per_s": -13.4, "quadrupole_coupling_mm_per_s": -20.97, "Vzz_1e21_V_per_m2": -16.7, "asymmetry": 0.27, "Vzz_axis": "towards a neighbouring N"}}}, "structure": {"cell": {"a": 13.477, "b": 4.442, "c": 6.116, "beta": 97.37}, "sites": [["Eu", "2a", 0, 0, 0], ["N", "4i", 0.1376, 0, 0.3461], ["H", "4i", 0.2066, 0, 0.2943], ["H", "8j", 0.1351, 0.1817, 0.447], ["Br", "4i", 0.3872, 0, 0.1916]], "relaxed_in": "r²SCAN+rVV10", "starting_structure": "a guess, made by putting other elements into another crystal's structure, and relaxing or resizing it with learned potentials"}, "ground_state": {"method": "r²SCAN+rVV10", "program": "dft", "energy_above_hull_meV_per_atom": 0, "magnetic_order": "ferromagnetic", "kind_of_order_is_decided_in_this_method": false}, "notes_on_the_results": {"notes": ["No hyperfine field is given, since in our tests at Eu and Gd its contact part was 3 to 8 times the whole measured field.", "The remaining notes are on the crystal's structure and ground state.", "The magnetic order is undecided, since the lowest states are too close to rank with confidence.", "The gap depends on the order: in r²SCAN+rVV10 and on the same k-points, another state, with opposed spins and no net moment, has a gap that is 0.07 eV wider."]}, "run_times": {"this_property": ["r²SCAN+rVV10 single point with electric field gradients (11 atoms, 240 k-points, spin-polarised): 14 s on 16 vCPUs (AMD EPYC)."]}}